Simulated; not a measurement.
{"formula": "Ti3Ni2IrAl3", "space_group": "P-62m", "property": "orbital make-up of the electronic states", "method": {"name": "r²SCAN, with Löwdin's projections of the states", "program": "our DFT code", "known_error": "In our tests on 61 crystals, our DFT code and VASP agreed within 0.05 eV on a centre and 1 point on a share nine times in ten, but another choice of orbitals often changes a share by 10 to 60% of itself, and typically moves a centre by 0.1 eV, or by 0.3 for an early metal's d and 0.7 for a metal's p."}, "notes": ["Our DFT code projects the states on free atoms' orbitals, made orthogonal by Löwdin's method, and our own script averages over energy, so counts and shares are approximate.", "A shell's centre is the mean energy of the middle 80% of its filled states, over all its element's atoms, and its marks are the means around their 10% and 90% points. Its count includes its share of the bonds, so a formally empty shell has one too.", "Energies are from the Fermi level, and states are counted down to −12 eV, or −17 for Ti 3d and Al 3p. A shell may have gaps between its marks, so its centre is a mean and needn't be a level. Weight in a distant band can pull a mark far out, and the centre too.", "Densities of states are of both spins, and are converged to about 5%, except beside narrow peaks and in dips. Those at the Fermi level are averaged over about 0.1 eV, so beside a steep edge they take in its tail.", "The rest of the states lies in shells that aren't named, such as most elements' outer s, or in no orbital, as between the atoms. Most metals' empty p shells aren't projected on, so their neighbours' counts and shares take in part of that weight.", "These states are calculated without spin–orbit coupling, which would split Ir 5d."], "caution": "The crystal's structure or ground state is in some doubt; see the notes after the results.", "structure": {"cell": {"a": 7.113, "c": 2.943}, "sites": [["Ti", "3f", 0.382, 0, 0], ["Ni", "2d", "1/3", "2/3", 0.5], ["Ir", "1a", 0, 0, 0], ["Al", "3g", 0.7075, 0, 0.5]], "relaxed_in": "r²SCAN", "starting_structure": "a calculated one from the Open Quantum Materials Database"}, "values": {"filled_shells": {"Ti 3d": {"electrons_per_atom": 2.9, "centre_eV": -1.99, "lower_mark_eV": -4.7, "upper_mark_eV": -0.4}, "Ni 3d": {"electrons_per_atom": 8.8, "centre_eV": -2.38, "lower_mark_eV": -3.3, "upper_mark_eV": -1.3}, "Ir 5d": {"electrons_per_atom": 8.1, "centre_eV": -3.71, "lower_mark_eV": -5.8, "upper_mark_eV": -1.8}, "Al 3p": {"electrons_per_atom": 2.5, "centre_eV": -3.36, "lower_mark_eV": -6.7, "upper_mark_eV": -0.7}}, "states_at_the_fermi_level_per_eV_per_atom": 0.39, "mean_states_per_eV_per_atom_in_ranges_from_the_fermi_level": {"−1.5 to 0 eV": 0.68, "−0.3 to 0 eV": 0.48, "0 to 0.3 eV": 0.47, "0 to 1.5 eV": 0.88}, "shares_at_the_fermi_level_percent": {"Ti 3d": 47, "Ni 3d": 26, "Al 3p": 13, "Ir 5d": 6, "the rest": 8}, "states_at_the_fermi_level_per_eV_per_atom_of_its_element": {"Ti 3d": 0.55, "Ni 3d": 0.46, "Ir 5d": 0.22, "Al 3p": 0.16}}, "ground_state": {"method": "r²SCAN", "program": "our DFT code", "energy_above_hull_meV_per_atom": 97, "magnetic_order": "ferromagnetic"}, "notes_on_the_results": {"notes": ["Within 1.5 eV of the Fermi level the density of states, per eV and atom and averaged over about 0.1 eV, is highest (1.30) at +1.20 eV. Within 1.5 eV of the Fermi level it is lowest (0.38) at +0.05 eV.", "The remaining notes are on the crystal's structure and ground state.", "DFT often gives a metal weak moments that the real one lacks, so this one's may not be real."]}, "run_times": {"this_property": ["Our DFT code, r²SCAN single point with density of states (9 atoms, 432 k-points, 2,662-point k-mesh for the density of states, spin-polarised): 38 s on 16 vCPUs (AMD EPYC)."]}}